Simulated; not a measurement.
{"reaction": "Co(mmp)2 → Co(mmp) + mmp", "what": "Loss of mmp from bis(1-methoxy-2-methyl-2-propoxo)cobalt as a radical, in the gas", "ligands": {"mmp": "1-methoxy-2-methyl-2-propoxo"}, "about": "Each species is calculated as one uncharged molecule in vacuum, in its lowest form found, whatever its form in a real solid, liquid or vapour. Molecules are chosen to fill series, and some have never been made.", "series": ["Loss of mmp from M(mmp)2 as a radical, in the gas", "Loss of X from CoX2 as a radical, in the gas"], "method": {"program": "The DFT code, in Gaussian basis sets, with all electrons and scalar relativity (X2C).", "structures": "Shapes, conformers and spins were searched with the learned potential OrbMol-v2. The lowest few of each spin were then relaxed in PBE0-D3(BJ), which also gave the harmonic vibrations. That used x2c-TZVPPall on C and H, and the energies' basis on other atoms.", "energies": "Single points on those structures, each with a search for lower electronic states, in x2c-TZVPPall (quadruple zeta from K on) with added diffuse functions, and with no counterpoise correction. Open shells are unrestricted, and so is a singlet where that lowers it. Each species has the spin that is lowest in ωB97M-V, which is the main method. ωB97M(2) is a double hybrid. Its second-order term can fail badly for a partly filled d shell, above all in the first row.", "thermal_terms": "An ideal gas at 1 bar, of rigid rotors with PBE0-D3(BJ)'s unscaled harmonic vibrations. The entropy of modes under about 100 cm⁻¹ is damped by Grimme's formula. Only one conformer counts, so entropies and free energies of floppy molecules are rough. All the methods share these terms, and the spin–orbit shift.", "charges_and_bond_orders": "Intrinsic charges and spin populations come from the DFT code's own form of intrinsic atomic orbitals, and bond orders are Wiberg–Mayer indices in similar orbitals.", "spin_orbit_coupling": "Only degenerate radicals' first-order lowering is counted, from their PBE0 orbitals, or for a free atom from the DFT code's built-in PBE atom."}, "check_against_measurements": "This reaction counts as unchecked, as the check had too few cases like it. On 30 measured transition metals' bond enthalpies (nearly all to F, Cl or methyl, and none of them to Zr or Hf), ωB97M-V is off by a mean of 18 kJ/mol (4.8%), and passes the marks that were set beforehand.", "check_of_the_search": "Of 139 random reactions that were searched again, with 2.5 times the effort and other random starts, 0 of 263 species and 2 of 32 saddles came out over 4 kJ/mol lower. The largest fall in a barrier was 41 kJ/mol (13%). The reaction enthalpies moved by a mean of 0.1 kJ/mol (0.04%). That leaves out 1 whose repeat hadn't ended.", "doubts": ["Some of these results are doubtful; see the notes after them."], "products_less_reactants": {"enthalpy_at_298_K_kJ_per_mol": {"ωB97M-V": 449.5, "PBE0-D3(BJ)": 433.8, "r²SCAN-D4": 427.4, "ωB97M(2)": 445.3}, "agreement": "The 4 values agree on its sign. They span 22 kJ/mol, or 5% of ωB97M-V's.", "its_parts_kJ_per_mol": {"ωB97M-V electronic energy": 459.7, "spin–orbit shift": 0.0, "PBE0-D3(BJ) zero-point energy": -10.6, "heating to 298 K": 0.4}, "PBE0-D3(BJ)_entropy_at_298_K_J_per_mol_K": 211, "ωB97M-V_Gibbs_energy_at_1_bar_kJ_per_mol": {"298 K": 386, "500 K": 341, "700 K": 296}, "D3(BJ)_dispersion's_part_of_PBE0's_value_kJ_per_mol": 14.4}, "the_broken_bond_in_PBE0-D3(BJ)": {"ligand": "mmp", "binds": "by 2 of its 2 possible donor atoms", "distances_Å": {"Co–O": [1.847, 2.119]}, "sum_of_those_bonds'_orders": 0.65, "ligand's_intrinsic_charge_e": -0.63, "ligand's_Bader_charge_e": -0.66, "electronic_energy_to_part_the_unrelaxed_fragments_kJ_per_mol": 473, "their_relaxation_afterwards_kJ_per_mol": {"the rest": -5, "the ligand": -24}}, "ceilings_on_the_rate": {"method": "A rough ceiling, as no path was searched: the equilibrium constant, times the rate at which the two products would rejoin if every collision of hard spheres 5 Å across did so, and at most kT/h. A barrier to rejoining, a change of spin or the need to line up makes the real rate lower, perhaps by powers of ten. It's the forward rate alone, in the high-pressure limit, so a small molecule at a reactor's pressure can be far slower, and a surface far faster. The rates aren't checked against measurements, and an error of 10 kJ/mol changes one 8-fold at 300 °C. The methods share their entropies, whose error can be tenfold too, and isn't in the spread.", "200 °C": {"log10_of_the_rate_per_s": {"ωB97M-V": -28.6, "PBE0-D3(BJ)": -26.9, "r²SCAN-D4": -26.2, "ωB97M(2)": -28.2}, "spread_across_methods_in_powers_of_ten": 2.4, "in_ωB97M-V": {"set_by": "the products' parting", "ΔH_kJ_per_mol": 448, "log10_of_the_prefactor_of_exp(−ΔH/RT)_per_s": 20.8}}, "300 °C": {"log10_of_the_rate_per_s": {"ωB97M-V": -20.0, "PBE0-D3(BJ)": -18.5, "r²SCAN-D4": -17.9, "ωB97M(2)": -19.6}, "spread_across_methods_in_powers_of_ten": 2.0, "in_ωB97M-V": {"set_by": "the products' parting", "ΔH_kJ_per_mol": 447, "log10_of_the_prefactor_of_exp(−ΔH/RT)_per_s": 20.8}}, "400 °C": {"log10_of_the_rate_per_s": {"ωB97M-V": -13.8, "PBE0-D3(BJ)": -12.6, "r²SCAN-D4": -12.1, "ωB97M(2)": -13.5}, "spread_across_methods_in_powers_of_ten": 1.7, "in_ωB97M-V": {"set_by": "the products' parting", "ΔH_kJ_per_mol": 446, "log10_of_the_prefactor_of_exp(−ΔH/RT)_per_s": 20.7}}}, "species": [{"species": "Co(mmp)2", "name": "bis(1-methoxy-2-methyl-2-propoxo)cobalt", "formula": "C10H22CoO4", "spin": "quartet", "⟨S²⟩_in_ωB97M-V": 3.759, "spins_tried": ["doublet", "quartet"], "electronic_energies_of_other_low_spins_over_this_one_kJ_per_mol": {"broken-symmetry doublet (a mixture of spins, with ⟨S²⟩ = 0.89 in ωB97M-V)": {"ωB97M-V": 19.4, "PBE0-D3(BJ)": 26.4, "r²SCAN-D4": -3.3, "ωB97M(2)": -14.0}}, "starts_relaxed": {"by the learned potential": 66, "by DFT, until clearly higher": 4}, "in_PBE0-D3(BJ)": {"bonds_to_the_centre": [{"ligand": "mmp", "count": 2, "binds": "by 2 of its 2 possible donor atoms", "distances_Å": {"Co–O": [1.847, 2.119]}, "sum_of_those_bonds'_orders": 0.65, "ligand's_intrinsic_charge_e": -0.63}], "angles_degrees": {"O–Co–O": [83, 97, 180]}, "centre's_charge_e": {"intrinsic": 1.26, "Bader": 1.31}, "centre's_intrinsic_spin_population": 2.71, "dipole_moment_D": 0.0, "highest_filled_level_eV": -5.91, "orbital_gap_eV": 5.12, "zero_point_energy_kJ_per_mol": 835.1, "entropy_at_298_K_J_per_mol_K": 593, "strongest_harmonic_infrared_bands_[cm⁻¹,km/mol]": [[679, 159], [1000, 299], [1154, 222], [1211, 223], [3023, 134]], "atoms_Å": "Co 0.000 0.000 0.000; O 1.551 0.807 0.595; C 1.582 2.200 0.552; C 2.014 2.670 -0.837; C 2.547 2.725 1.606; C 0.182 2.738 0.869; O -0.746 1.981 0.101; C -2.105 2.287 0.337; H 1.290 2.352 -1.591; H 2.110 3.758 -0.889; H 2.978 2.223 -1.080; H 3.555 2.375 1.378; H 2.269 2.341 2.589; H 2.561 3.817 1.643; H 0.079 3.800 0.620; H -0.042 2.595 1.933; H -2.329 3.300 -0.009; H -2.337 2.209 1.404; H -2.691 1.557 -0.217; O -1.551 -0.807 -0.595; C -1.582 -2.201 -0.551; C -2.547 -2.725 -1.605; C -2.015 -2.670 0.838; C -0.182 -2.739 -0.867; O 0.746 -1.981 -0.100; C 2.104 -2.287 -0.336; H -3.555 -2.375 -1.377; H -2.561 -3.818 -1.642; H -2.269 -2.341 -2.588; H -2.111 -3.757 0.891; H -2.979 -2.222 1.081; H -1.291 -2.351 1.592; H 0.042 -2.597 -1.932; H -0.080 -3.801 -0.618; H 2.329 -3.300 0.009; H 2.337 -2.209 -1.403; H 2.691 -1.557 0.217"}}, {"species": "Co(mmp)", "name": "(1-methoxy-2-methyl-2-propoxo)cobalt", "formula": "C5H11CoO2", "spin": "triplet", "⟨S²⟩_in_ωB97M-V": 2.18, "spins_tried": ["singlet", "triplet", "quintet"], "electronic_energies_of_other_low_spins_over_this_one_kJ_per_mol": {"quintet": {"ωB97M-V": 12.1, "PBE0-D3(BJ)": -8.9, "r²SCAN-D4": -0.6, "ωB97M(2)": 14.7}, "broken-symmetry singlet (a mixture of spins, with ⟨S²⟩ = 0.96 in ωB97M-V)": {"ωB97M-V": 69.4, "PBE0-D3(BJ)": 68.6, "r²SCAN-D4": 66.4, "ωB97M(2)": 55.4}}, "starts_relaxed": {"by the learned potential": 58, "by DFT, until clearly higher": 3}, "in_PBE0-D3(BJ)": {"bonds_to_the_centre": [{"ligand": "mmp", "count": 1, "binds": "by 2 of its 2 possible donor atoms", "distances_Å": {"Co–O": [1.813, 2.129]}, "sum_of_those_bonds'_orders": 0.77, "ligand's_intrinsic_charge_e": -0.6}], "angles_degrees": {"O–Co–O": [88]}, "centre's_charge_e": {"intrinsic": 0.6, "Bader": 0.64}, "centre's_intrinsic_spin_population": 1.88, "dipole_moment_D": 4.24, "highest_filled_level_eV": -4.55, "orbital_gap_eV": 2.67, "zero_point_energy_kJ_per_mol": 415.9, "entropy_at_298_K_J_per_mol_K": 422, "strongest_harmonic_infrared_bands_[cm⁻¹,km/mol]": [[658, 75], [986, 148], [1141, 123], [1200, 100], [3018, 84]], "atoms_Å": "Co 0.000 0.000 0.000; O 1.711 -0.592 -0.096; C 2.100 -0.883 -1.405; C 1.736 -2.325 -1.757; C 3.605 -0.676 -1.531; C 1.419 0.082 -2.383; O 0.011 0.104 -2.126; C -0.675 1.026 -2.942; H 2.097 -2.607 -2.750; H 2.184 -2.992 -1.020; H 0.654 -2.463 -1.726; H 4.115 -1.364 -0.856; H 3.961 -0.858 -2.548; H 3.868 0.342 -1.238; H 1.817 1.093 -2.235; H 1.577 -0.221 -3.424; H -1.734 0.964 -2.693; H -0.318 2.047 -2.770; H -0.540 0.773 -3.998"}}, {"species": "mmp", "name": "1-methoxy-2-methyl-2-propoxyl radical", "formula": "C5H11O2", "smiles": "COCC(C)(C)[O]", "spin": "doublet", "⟨S²⟩_in_ωB97M-V": 0.755}], "notes_on_the_results": {"doubts": ["The methods disagree on the spin of Co(mmp)2: the broken-symmetry doublet (a mixture of spins, with ⟨S²⟩ = 0.89 in ωB97M-V) is lower in r²SCAN-D4 and ωB97M(2). Every value is for the quartet.", "In ωB97M-V, Co(mmp) is a mixture of spins (⟨S²⟩ is 2.18, against 2.00 for a pure triplet), and its energy isn't corrected for that.", "The methods disagree on the spin of Co(mmp): the quintet is lower in PBE0-D3(BJ). Every value is for the triplet."]}, "run_times": ["search over shapes, conformers and spins, with the learned potential OrbMol-v2, 3 runs (18 to 37 atoms): 52 to 806 s each on 4 vCPUs (AMD EPYC).", "PBE0-D3(BJ) relaxations and vibrations, in the DFT code (37 atoms): 3,430 s on 16 vCPUs (AMD EPYC).", "single points in four functionals, with PBE0's charges and bond orders, in the DFT code, 2 runs (37 atoms): 836 to 959 s each on 16 vCPUs (AMD EPYC).", "PBE0-D3(BJ) relaxations and vibrations, in the DFT code, 2 runs (18 to 19 atoms): 111 to 1,408 s each on 8 vCPUs (AMD EPYC).", "single points in four functionals, with PBE0's charges and bond orders, in the DFT code, 4 runs (18 to 19 atoms): 78 to 1,247 s each on 8 vCPUs (AMD EPYC).", "PBE0-D3(BJ) single points of the two unrelaxed fragments, in the DFT code (19 atoms): 27 s on 16 vCPUs (AMD EPYC)."]}